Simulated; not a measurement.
{"material": "A free film of polar orthorhombic (Pca2₁) Hf0.5Zr0.5O2 with (111) faces, 5 layers of cations thick, at its crystal's own lattice, with 4 × (O added as a peroxide) on each face of the cell", "series": ["A free film of polar orthorhombic (Pca2₁) Hf0.5Zr0.5O2 with (111) faces, 5 layers of cations thick, at its crystal's own lattice, with both faces ended alike. What changes is the ending.", "A free film of a compound in the phase polar orthorhombic (Pca2₁) with (111) faces, 5 layers of cations thick, at its crystal's own lattice, with 4 × (O added as a peroxide) on each face of the cell. What changes is the compound.", "A free film of Hf0.5Zr0.5O2 with faces that come from the fluorite cube's {111}, 5 layers of cations thick, at its crystal's own lattice, with 4 × (O added as a peroxide) on each face of the cell. What changes is the phase and its face.", "A free film of polar orthorhombic (Pca2₁) Hf0.5Zr0.5O2 with (111) faces, 5 layers of cations thick, at its crystal's own lattice, with n × (O added as a peroxide) on each face of the cell. What changes is the number n."], "method": "Plane-wave PAW DFT in VASP 6.6.1, with static nuclei and a 600 eV cutoff, on a neutral periodic film of Zr10Hf10O48 with 14 Å of vacuum and a dipole correction. It was cut from the crystal's r²SCAN+rVV10 structure (indexed on a cell of 5.248, 5.039 and 5.061 Å at 90.0°, 90.2° and 90.0°), with a face of 7.142 × 7.275 Å at 60.9°. Hf and Zr fill alternate planes, which cross the film. Energies are on a 1×2 k-mesh that is shifted off Γ. Levels are on a 2×2 one with Γ, which can miss a band's edge, and so are HSE06's energies, as differences from r²SCAN+rVV10's. One-shot HSE06 is HSE06's energy and levels on r²SCAN+rVV10's orbitals, without self-consistency. There is no vibrational energy, substrate or electrode. The learned potential PET-MAD, with an electrostatic term of ours, relaxed 1532 arrangements of a face on 1 cut of the crystal, with the inside held, and then 48 whole films. It also relaxed 10 starts made from the forms that like films take at another thickness or strain, in a smaller cell or in a like compound, or from its own with Hf and Zr exchanged. This film comes from such a start. With steps from PET-MAD, r²SCAN+rVV10 relaxed 7 structures, and this is the lowest that keeps the phase. The others ended +0.02, +0.21, +0.49, +0.54, +0.56 and +0.59 eV from it. No larger cell was searched, and no other phase unless this film or a like one fell into it. Every atom was free, with no symmetry. The other functionals' values are single points on that structure and on its crystal's. By our own marks, a film keeps its phase if at most a twentieth of its middle layers' bonds break, as few are new, and as vectors they lie within 0.35 Å of the crystal's on average. A bond that moves by over 1.2 Å counts as broken.", "known_errors": ["We have no measured energy for this sort of ending.", "The crystals' ionisation energies in HSE06, one-shot or self-consistent, against 9 from photoemission on oxides and GaN: 7% off on average (our mark is 10%), and 3 are too large in size; the changes between them are 71% off (mark 50%), and 24 of 27 go the right way. This missed our marks.", "A search with twice the effort, from another seed, found a lower form, by over 0.02 J/m², in 3 of 34 films with an ending or moved ions that keep their phase. The largest gain was 0.09 J/m², or 8% of their mean surface energy.", "The records give the forms so found, but a film with no such start may have missed as much.", "In PBEsol, Quantum ESPRESSO's energies for each area differ from VASP's by 1.1% on average, in 82 of our bare films.", "On average over the 306 of our bare Hf0.5Zr0.5O2 films that had both, one-shot HSE06 differs from self-consistent HSE06 by 0.2% in the energy for each area, +0.05 eV (+0.6%) in the ionisation energy and +0.13 eV (+2.4%) in the gap."], "doubts": ["Some of these results are doubtful; see the notes after them."], "thickness_at_the_crystal's_density_nm": 1.47, "r²SCAN+rVV10_phase": "Of the 53 bonds that its middle has as cut, it has broken 0, and it has made 0 new. As vectors they lie 0.15 Å from the crystal's. The coordination there is 6.5. So it keeps its phase.", "energies": {"about": "The film's energy over that of its crystal and the gases, for the area of its two faces, so it's their mean. The cell takes up 4 O2, as free molecules at 0 K.", "excess_energy_J_per_m2": {"r²SCAN+rVV10": 2.282, "r²SCAN": 2.18, "PBEsol": 1.854, "LDA": 1.635, "one-shot HSE06": 2.262, "spread_as_percent_of_the_main_value": 28}, "the_compound's_usual_phase": "monoclinic (P2₁/c)", "the_film's_energy_over_that_phase's_crystal_and_the_gases_meV_per_cation": {"r²SCAN+rVV10": 685.2, "r²SCAN": 672.1, "PBEsol": 580.4, "LDA": 506.4, "one-shot HSE06": 707.1}, "its_own_crystal's_part_of_that_meV_per_cation": {"r²SCAN+rVV10": 38.7, "r²SCAN": 54.6, "PBEsol": 55.2, "LDA": 43.3, "one-shot HSE06": 66.1}, "coverage": "8.81 × (O added as a peroxide) per nm²", "energy_of_the_change_from_the_bare_film_eV": {"for": "each (O added as a peroxide)", "r²SCAN+rVV10": 0.439, "r²SCAN": 0.543, "PBEsol": 0.357, "LDA": 0.031, "one-shot HSE06": 0.685, "methods_agree_on_the_sign": "yes"}}, "r²SCAN+rVV10_stress": {"about": "The film's stress beyond its crystal's, as the mean of its two faces. It's positive where a face would shrink, and x is along the cell's first axis.", "excess_stress_N_per_m": {"xx": -1.03, "yy": -0.7, "xy": -0.8}}, "r²SCAN+rVV10_polarisation": {"the_crystal's_bound_charge_by_formal_charges": "0.87 e on each face of the cell (31 μC/cm²), positive on the bottom", "cations'_mean_shift_against_the_anions_along_x_y_and_the_normal_A": {"in_the_crystal": [0.204, -0.127, -0.16], "in_the_film's_middle": [0.195, -0.104, -0.051]}, "about_that_shift": "The film's is the crystal's, plus the mean change in each middle cation's offset from the centre of the 8 anions that are its nearest in the unstrained crystal. ", "that_shift_in_the_middle_along_the_crystal's_as_percent_of_it": 73}, "levels_eV": {"the_top's_vacuum_over_the_bottom's": {"r²SCAN+rVV10": 1.13, "r²SCAN": 1.13, "PBEsol": 1.02, "LDA": 1.02}, "about_the_edges": "Against the vacuum beside each face. The film's own edges are its last filled and first empty levels, wherever in the film they lie. The crystal's edges are those of the bulk, placed by the mean potential at the middle layers' cations, so they leave out surface states and confinement.", "the_film's_own_edges": {"r²SCAN+rVV10": {"top": {"ionisation_energy": 7.72, "electron_affinity": 5.31}, "bottom": {"ionisation_energy": 6.59, "electron_affinity": 4.18}, "gap": 2.42}, "one-shot HSE06": {"top": {"ionisation_energy": 8.57, "electron_affinity": 4.6}, "bottom": {"ionisation_energy": 7.44, "electron_affinity": 3.48}, "gap": 3.97}}, "the_crystal's_edges": {"r²SCAN+rVV10": {"top": {"ionisation_energy": 8.63, "electron_affinity": 4.08}, "bottom": {"ionisation_energy": 7.5, "electron_affinity": 2.95}, "gap": 4.55}, "one-shot HSE06": {"top": {"ionisation_energy": 9.38, "electron_affinity": 3.6}, "bottom": {"ionisation_energy": 8.25, "electron_affinity": 2.47}, "gap": 5.78}}, "change_in_the_crystal's_ionisation_energy_from_the_bare_film_as_the_faces'_mean": {"r²SCAN+rVV10": 0.75, "one-shot HSE06": 0.75, "methods_agree_on_the_sign": "yes"}, "a_triplet's_energy_over_this_state_in_r²SCAN+rVV10": "about 3.7. "}, "r²SCAN+rVV10_structure": {"about": "Coordinations are Hoppe's effective ones, with their weighted bond lengths. An anion's charge is Bader's, with its hydrogens'. A face's anions are those down to 1.2 Å under its outer layer of cations.", "space_group_within_0.05_A": "P1", "its_cut_leaves_two_like_faces": false, "the_crystal": {"coordination": 6.8, "bond_A": 2.139, "bader_charge_e": 2.67, "anions": ["4 O on 3 cations at 2.11 Å, -1.33 e", "4 O on 4 cations at 2.18 Å, -1.35 e"]}, "layers_of_cations_from_the_top": {"coordination": [7.3, 6.3, 6.5, 6.4, 7.3], "bond_A": [2.151, 2.121, 2.13, 2.122, 2.15], "bader_charge_e": [2.64, 2.67, 2.67, 2.67, 2.63]}, "spacings_between_them_A": [3.101, 2.987, 2.968, 3.055], "their_changes_from_the_crystal's_percent": [5.1, 1.3, 0.7, 3.6], "each_face's_anions_and_any_foreign_ones_inside": {"top": ["3 O on 3 cations at 2.08 Å, -1.30 e", "1 O on 4 cations at 2.21 Å, -1.33 e", "6 O of a peroxide on 2 cations at 2.19 Å, -0.63 e", "2 O of a peroxide on 3 cations at 2.24 Å, -0.75 e"], "bottom": ["2 O on 3 cations at 2.12 Å, -1.32 e", "2 O on 4 cations at 2.23 Å, -1.33 e", "6 O of a peroxide on 2 cations at 2.16 Å, -0.65 e", "2 O of a peroxide on 3 cations at 2.26 Å, -0.71 e"]}, "cell_A": [[7.142, 0.0, 0.0], [3.541, 6.355, 0.0], [0.0, 0.0, 29.1]], "fractional_positions": {"O": "0.1080 0.1834 0.7589; 0.7106 0.4816 0.7570; 0.7625 0.7828 0.7495; 0.3007 0.1913 0.7462; 0.2091 0.5760 0.7415; 0.7804 0.9699 0.7396; 0.7521 0.3036 0.7272; 0.3322 0.8500 0.7130; 0.1182 0.6609 0.6951; 0.7089 0.6338 0.6753; 0.0902 0.2278 0.6704; 0.5316 0.2468 0.6680; 0.9476 0.9570 0.6392; 0.4138 0.6224 0.6261; 0.4777 0.9801 0.6250; 0.9876 0.5471 0.6119; 0.8064 0.3311 0.5950; 0.3458 0.3401 0.5755; 0.7834 0.8843 0.5658; 0.1932 0.9510 0.5634; 0.5984 0.6453 0.5344; 0.0705 0.3231 0.5233; 0.1364 0.6756 0.5194; 0.6488 0.2293 0.5180; 0.4665 0.0232 0.4932; 0.9986 0.0343 0.4732; 0.4479 0.5552 0.4658; 0.8377 0.6413 0.4585; 0.2534 0.3308 0.4312; 0.7198 0.0238 0.4207; 0.3101 0.9144 0.4180; 0.8034 0.3570 0.4166; 0.1150 0.7151 0.3977; 0.6456 0.7050 0.3693; 0.1217 0.2241 0.3570; 0.4825 0.3505 0.3568; 0.8961 0.0263 0.3295; 0.3247 0.7493 0.3238; 0.9706 0.6016 0.3217; 0.5083 0.0376 0.3177; 0.4015 0.6029 0.2843; 0.8037 0.3947 0.2803; 0.3607 0.9532 0.2496; 0.3678 0.3116 0.2491; 0.1386 0.9985 0.2479; 0.7754 0.8093 0.2453; 0.7784 0.0074 0.2435; 0.1506 0.4823 0.2411", "Hf": "0.9809 0.4669 0.7222; 0.0204 0.0094 0.7048; 0.6684 0.6708 0.6021; 0.6517 0.1654 0.6019; 0.3276 0.3549 0.5007; 0.3126 0.8551 0.4992; 0.9869 0.0420 0.3975; 0.9744 0.5281 0.3933; 0.6274 0.7223 0.2975; 0.6247 0.2504 0.2957", "Zr": "0.5251 0.9795 0.6994; 0.4784 0.5344 0.6964; 0.1421 0.2196 0.6003; 0.1348 0.7077 0.5922; 0.8056 0.8998 0.4942; 0.7995 0.3894 0.4918; 0.4527 0.5870 0.3981; 0.4550 0.0760 0.3891; 0.1522 0.2405 0.2849; 0.0531 0.7801 0.2800"}}, "notes_on_the_results": {"doubts": ["By formal charges, the crystal's polarisation and any moved ions leave over 11 μC/cm² on each face. So its energy and stress include those of the field and the changed polarisation throughout it, and aren't its faces' own."]}, "run_times": ["a crystal's r²SCAN+rVV10 relaxation in VASP, with steps from PET-MAD, 5 runs (12 to 24 atoms): 246 to 776 s each on 16 vCPUs (AMD EPYC, Intel Xeon).", "a search of the faces with the learned potential PET-MAD, 5 runs (60 to 68 atoms): 336 to 906 s each on 16 vCPUs (AMD EPYC).", "a film's r²SCAN+rVV10 relaxation in VASP, with steps from PET-MAD, 10 runs (60 to 68 atoms): 711 to 1,996 s each on 16 vCPUs (AMD EPYC, Intel Xeon).", "relaxations with the learned potential PET-MAD, 4 runs (60 to 68 atoms): 30 to 122 s each on 8 vCPUs (AMD EPYC, Intel Xeon).", "a film's single points in VASP, in r²SCAN+rVV10, r²SCAN, PBEsol and the LDA, with Bader's charges by critic2, 2 runs (60 to 68 atoms): 1,126 to 1,193 s each on 16 vCPUs (AMD EPYC, Intel Xeon).", "a film's r²SCAN+rVV10 single point in VASP, as a triplet (68 atoms): 3,065 s on 16 vCPUs (Intel Xeon).", "a film's one-shot HSE06 single point in VASP, after one in r²SCAN+rVV10, 2 runs (60 to 68 atoms): 1,183 to 1,318 s each on 16 vCPUs (AMD EPYC, Intel Xeon).", "a crystal's single points in VASP, in r²SCAN+rVV10, r²SCAN, PBEsol and the LDA, with Bader's charges by critic2 (12 atoms): 248 s on 8 vCPUs (AMD EPYC).", "a crystal's one-shot HSE06 single point in VASP, after one in r²SCAN+rVV10, 3 runs (12 atoms): 174 to 248 s each on 8 vCPUs (AMD EPYC).", "a crystal's single points in VASP, in r²SCAN+rVV10, r²SCAN, PBEsol and the LDA, with Bader's charges by critic2, 2 runs (12 atoms): 169 to 322 s each on 16 vCPUs (AMD EPYC).", "a molecule's r²SCAN+rVV10 relaxation in VASP, with steps from PET-MAD, and its single points in the other functionals (2 atoms): 832 s on 16 vCPUs (AMD EPYC)."]}